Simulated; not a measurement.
{"formula": "Ag2HgSiSe2S2", "space_group": "Fmm2", "property": "electric field gradients and quadrupole couplings", "method": {"name": "r²SCAN", "program": "dft", "known_error": "These runs use's own PAW data, which differ from the ground state's."}, "notes": ["The gradients are for atoms at rest. Vzz is the tensor's principal value of largest size. A coupling is the size of eQVzz/h, for the isotope's tabulated quadrupole moment Q (Stone, IAEA, INDC(NDS)-0833, 2021).", "Spin–orbit coupling is left out, which can move the gradients at and beside Hg. In our tests it moved some heavy elements' by next to nothing, and Bi's in Bi₂Se₃ by over half.", "We haven't compared a gradient at Hg with measurement, so the known error doesn't cover it.", "The remaining notes are on the crystal's structure and ground state.", "r²SCAN puts Cu's and Ag's filled d levels too high, so such a compound's gap is typically 0.6 to 1.1 eV too narrow, and can close."], "caution": "Some of these results are doubtful; see the notes after them.", "structure": {"cell": {"a": 8.013, "b": 8.198, "c": 11.757}, "sites": [["Ag", "8b", 0.25, 0.25, 0], ["Hg", "4a", 0, 0, 0.2456], ["Si", "4a", 0, 0, 0.7285], ["Se", "8c", 0, 0.2166, 0.8525], ["S", "8d", 0.2166, 0, 0.6229]], "relaxed_in": "r²SCAN", "starting_structure": "a calculated one from the Open Quantum Materials Database"}, "values": {"sites": {"Ag": {"Vzz_1e21_V_per_m2": 5.29, "asymmetry": 0.53}, "Hg": {"Vzz_1e21_V_per_m2": 19.5, "asymmetry": 0.97, "isotope": "201Hg", "quadrupole_coupling_size_MHz": 183, "highest_NQR_line_MHz": 105}, "Si": {"Vzz_1e21_V_per_m2": 1.17, "asymmetry": 0.67}, "Se": {"Vzz_1e21_V_per_m2": -25.9, "asymmetry": 0.77}, "S": {"Vzz_1e21_V_per_m2": 9.66, "asymmetry": 0.42, "isotope": "33S", "quadrupole_coupling_size_MHz": 16.2, "highest_NQR_line_MHz": 8.34}}}, "ground_state": {"method": "r²SCAN", "program": "dft", "energy_above_hull_meV_per_atom": 41, "magnetic_order": "none"}, "notes_on_the_results": {"notes": ["Where the asymmetry is near 1, Vzz's sign and axis say little."]}, "run_times": {"this_property": ["r²SCAN single point with electric field gradients (8 atoms, 200 k-points): 28 s on 4 vCPUs (Intel Xeon)."]}}